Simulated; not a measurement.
{"formula": "ScNi2Sn", "space_group": "P6_3/mmc", "property": "Bader charges", "method": {"name": "r²SCAN, with Bader's analysis of the density", "program": "our DFT code", "known_error": "In our tests on over 100 crystals, our DFT code's and VASP's mean charges of an element differed by 0.01 e in the median, and by about 0.3 e at most, in perchlorates, where our DFT code's match a calculation with all the electrons."}, "notes": ["A Bader charge is not an oxidation state: in a salt it's usually smaller, and in an alloy it also counts how the atoms share the space.", "Our own script averages the atoms' charges, and gives any maximum of the density on a bond between two like atoms of a non-metal or metalloid to those atoms.", "Electrons between the atoms, as in an electride, count as an atom's unless the density has a maximum there.", "The values leave out spin–orbit coupling."], "caution": "The crystal's structure or ground state is in some doubt; see the notes after the results.", "values": {"mean_charges_e": {"Sc": 1.5, "Ni": -0.66, "Sn": -0.17}, "mean_basin_volumes_Å3": {"Sc": 10.7, "Ni": 14.8, "Sn": 21.4}}, "structure": {"cell": {"a": 4.335, "c": 7.584}, "sites": [["Sc", "2a", 0, 0, 0], ["Ni", "4f", "1/3", "2/3", 0.5917], ["Sn", "2c", "1/3", "2/3", 0.25]], "relaxed_in": "r²SCAN", "starting_structure": "a calculated one from the Open Quantum Materials Database"}, "ground_state": {"method": "r²SCAN", "program": "our DFT code", "energy_above_hull_meV_per_atom": 12, "magnetic_order": "none"}, "notes_on_the_results": {"notes": ["The remaining notes are on the crystal's structure and ground state.", "Another structure of this formula, a measured one (COD 1522180) in space group Fm-3m, lies 7 meV per atom below the crystal."]}, "run_times": {"this_property": ["Our DFT code, r²SCAN single point with Bader charges (8 atoms, 1,008 k-points): 22 s on 4 vCPUs (AMD EPYC)."]}}